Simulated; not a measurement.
{"formula": "YAgCl4", "space_group": "P2/m", "property": "effective masses", "method": {"name": "r²SCAN+rVV10 without spin–orbit coupling or phonons, as the bare bands' conductivity masses, averaged over each edge's carriers at 300 K", "program": "The DFT code and BoltzTraP2 26.3.1", "known_error": "We have no test on bands as narrow as its holes', whose masses depend strongly on the functional, and whose real carriers often hop as small polarons, while in our tests the electrons' masses of 12 semiconductors were 8% off HSE06's."}, "notes": ["The layers lie in the bc plane.", "A carrier's mass is the harmonic mean over directions.", "The distance to the next band is the least at one k-point, among the states within 0.1 eV of the edge.", "Values are capped at 50 mₑ. A heavier mass is only rough, and the interpolation's noise can make it far too light.", "Coordinates of k are in the reciprocal axes of the conventional cell.", "The remaining notes are on the crystal's structure and ground state.", "r²SCAN+rVV10 puts Cu's and Ag's filled d levels too high, so such a compound's gap is typically 1 to 2 eV too narrow, and can close."], "caution": "The crystal's structure or ground state is in some doubt; see the notes after the results.", "values": {"electron_mass_mₑ": 1.4, "electron_masses_by_direction_mₑ": {"along b": 0.52, "along a": 6.6, "normal to the ab plane": "over 50"}, "electron_mass_within_layers_mₑ": 1.0, "electron_density_of_states_mass_mₑ": 4.8, "effective_density_of_conduction_states_at_300_K_per_cm3": 2.6e+20, "conduction_bottom_at": "zone-boundary point k = (0, 0, 0.5)", "distance_to_the_next_conduction_band_eV": 0.67, "hole_mass_mₑ": 3.1, "hole_masses_by_direction_mₑ": {"along b": 1.3, "at 2° from c": 4.8, "at 2° from the normal to the bc plane": "over 50"}, "hole_mass_within_layers_mₑ": 2.1, "hole_density_of_states_mass_mₑ": 4.3, "effective_density_of_valence_states_at_300_K_per_cm3": 2.3e+20, "valence_top_at": "zone-boundary point k = (0, 0, 0.5)", "distance_to_the_next_valence_band_eV": 0.4}, "structure": {"cell": {"a": 5.88, "b": 3.981, "c": 6.778, "beta": 94.29}, "sites": [["Ag", "1a", 0, 0, 0], ["Y", "1f", 0, 0.5, 0.5], ["Cl", "2m", 0.2591, 0, 0.6547], ["Cl", "2n", 0.2377, 0.5, 0.1898]], "relaxed_in": "r²SCAN+rVV10", "starting_structure": "a calculated one from the Alexandria database"}, "ground_state": {"method": "r²SCAN+rVV10", "program": "dft", "energy_above_hull_meV_per_atom": 49, "magnetic_order": "none"}, "notes_on_the_results": {"notes": ["Electrons, whose edge lies at the zone-boundary point k = (0, 0, 0.5): 0.52 mₑ along b, 6.61 along a and 380 normal to the ab plane, with a harmonic mean of 1.43. Within the layers the mass runs from 0.52 mₑ along b to 300 along c, with a harmonic mean of 1.03, or 1.02 with the heavier counted as 50. Their density-of-states mass, with all bands and valleys, is 4.78 mₑ. At the edge's own wavevector, the next band lies 1.33 eV higher. Among the states within 0.1 eV of the edge, that vertical distance falls to about 0.67 eV.", "Holes, whose edge lies at the zone-boundary point k = (0, 0, 0.5): 1.32 mₑ along b, 4.78 at 2° from c and 69 at 2° from the normal to the bc plane, with a harmonic mean of 3.06. Within the layers the mass runs from 1.32 mₑ along b to 4.78 along c, with a harmonic mean of 2.07. Their density-of-states mass, with all bands and valleys, is 4.33 mₑ. At the edge's own wavevector, the next band lies 0.64 eV lower. Among the states within 0.1 eV of the edge, that vertical distance falls to about 0.40 eV.", "The remaining notes are on the crystal's structure and ground state.", "Started from a learned potential's guess instead, DFT relaxes the crystal into another form, with space group P2/m and 26.25 Å³ per atom, which is 3 meV per atom lower."]}, "run_times": {"this_property": ["r²SCAN+rVV10 single point with band energies, 2 runs (6 atoms, 60 k-points): 8 s (bands at 1 k-point) and 24 s (bands at 99 k-points) on 4 vCPUs (Intel Xeon).", "r²SCAN+rVV10 single point with band energies, 4 runs (6 atoms, 60 k-points): from 5 s (bands at 257 k-points) to 13 s (bands at 320 k-points) on 16 vCPUs (Intel Xeon), summing to 36 s.", "BoltzTraP2, band interpolation and Boltzmann transport (6 atoms, 3 bands, 602 irreducible k-points): 5 s on 4 vCPUs (Intel Xeon).", "Together these used 12 vCPU-minutes."]}}